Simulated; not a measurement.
{"formula": "Ba4YPu3O12", "space_group": "P-1", "property": "orbital make-up of the electronic states", "method": {"name": "r²SCAN+U (U = 1 eV on Pu), with Löwdin's projections of the states", "program": "dft", "known_error": "We haven't tested it with a U on an f shell, and without a U another choice of orbitals often changes a share by 10 to 60% of itself, and typically moves a centre by 0.1 eV, or by 0.3 for an early metal's d and 0.7 for a metal's p."}, "notes": ["The DFT code projects the states on free atoms' orbitals, made orthogonal by Löwdin's method, and our own script averages over energy, so counts and shares are approximate.", "A shell's centre is the mean energy of the middle 80% of its filled states, over all its element's atoms, and its marks are the means around their 10% and 90% points. Its count includes its share of the bonds, so a formally empty shell has one too.", "What a shell has below the lowest energy that is counted, as in the 2s bands of N, O and F, is left out, so its count can be short.", "Energies are from the valence-band top, and states are counted down to −12 eV, or −17 for Ba 5p. A shell may have gaps between its marks, so its centre is a mean and needn't be a level. Weight in a distant band can pull a mark far out, and the centre too.", "The U lowers the filled states of the shell that it acts on and raises the empty ones, so these figures depend on its size.", "In reality the 5f states of Pu are much changed by spin–orbit coupling and by correlation, which are left out, so their figures are only a rough guide.", "The shares of the highest filled and the lowest empty state are means over any states that are degenerate with them. Those within 0.3 eV can differ, since a flatter band nearby can outweigh that state.", "The rest of the states lies in shells that aren't named, such as most elements' outer s, or in no orbital, as between the atoms. Most metals' empty p shells aren't projected on, so their neighbours' counts and shares take in part of that weight.", "The empty d shell of Ba is projected on for the shares, and not for the counts.", "The d shells of Ba, Y and Pu are wide enough to take in part of the neighbours' states, so their weight in the filled states can be too high.", "These states are calculated without spin–orbit coupling, which would split Ba 5p.", "The remaining notes are on the crystal's structure and ground state.", "The crystal's structure is within 0.1 Å of space group C2/m.", "With spin–orbit coupling a gap in r²SCAN+U is usually too narrow, so it needn't be nearer the real one than the gap without.", "r²SCAN+U can choose the wrong magnetic order, or give one to a crystal that really has none.", "With a U, an order of the f orbitals can distort a crystal far more than it really does."], "caution": "The crystal's structure or ground state is in some doubt; see the notes after the results.", "values": {"filled_shells": {"Ba 5p": {"electrons_per_atom": 5.9, "centre_eV": -12.14, "lower_mark_eV": -12.4, "upper_mark_eV": -11.5}, "Y 4d": {"electrons_per_atom": 1.2, "centre_eV": -3.17, "lower_mark_eV": -4.1, "upper_mark_eV": -1.9}, "Pu 6d": {"electrons_per_atom": 1.5, "centre_eV": -3.66, "lower_mark_eV": -4.4, "upper_mark_eV": -2.6}, "Pu 5f": {"electrons_per_atom": 4.8, "centre_eV": -1.58, "lower_mark_eV": -3.5, "upper_mark_eV": -0.2}, "O 2p": {"electrons_per_atom": 4.9, "centre_eV": -2.79, "lower_mark_eV": -4.1, "upper_mark_eV": -1.6}}, "shares_within_0.3_eV_of_the_valence_band_top_percent": {"Pu 5f": 75, "O 2p": 20, "Ba 5d": 1, "the rest": 3}, "shares_within_0.3_eV_of_the_conduction_band_bottom_percent": {"Pu 5f": 94, "O 2p": 3, "Ba 5d": 1, "the rest": 1}, "shares_of_the_highest_filled_state_percent": {"Pu 5f": 77, "O 2p": 20, "the rest": 3}, "shares_of_the_lowest_empty_state_percent": {"Pu 5f": 98, "Ba 5d": 1, "O 2p": 1, "the rest": 1}, "other_spins_edge_below_the_valence_band_top_eV": 0.08, "other_spins_edge_above_the_conduction_band_bottom_eV": 0.42, "top_and_bottom_have_opposite_spins": true}, "structure": {"cell": {"a": 7.549, "b": 7.566, "c": 7.569, "alpha": 110.16, "beta": 109.95, "gamma": 108.18}, "sites": [["Ba", "1a", 0, 0, 0], ["Ba", "1e", 0.5, 0.5, 0], ["Ba", "1f", 0.5, 0, 0.5], ["Ba", "1g", 0, 0.5, 0.5], ["Y", "1b", 0, 0, 0.5], ["Pu", "1c", 0, 0.5, 0], ["Pu", "1d", 0.5, 0, 0], ["Pu", "1h", 0.5, 0.5, 0.5], ["O", "2i", 0.0436, 0.2564, 0.8067], ["O", "2i", 0.241, 0.5473, 0.2914], ["O", "2i", 0.2458, 0.7391, 0.9982], ["O", "2i", 0.2513, 0.9465, 0.7042], ["O", "2i", 0.2579, 0.2548, 0.5049], ["O", "2i", 0.4473, 0.2515, 0.1973]], "relaxed_in": "r²SCAN+U (U = 1 eV on Pu)", "starting_structure": "a calculated one from the Alexandria database"}, "ground_state": {"method": "r²SCAN+U", "program": "dft", "energy_above_hull_meV_per_atom": 20, "magnetic_order": "ferrimagnetic"}, "notes_on_the_results": {"notes": ["The highest energy at which Ba 5p holds most of the states is −11.84 eV, and the next band begins 6.95 eV above that.", "The remaining notes are on the crystal's structure and ground state.", "The crystal's relaxation began in space group Im-3m with 20 atoms in the primitive cell, and didn't keep that symmetry.", "The ground state's moments on plutonium are the spins alone, without the orbital moments that spin–orbit coupling brings. The real moments on plutonium, and their order, may be quite different, or they may vanish.", "The electrons with a U may settle in several states, and this is the lowest that a search found in this cell."]}, "run_times": {"this_property": ["r²SCAN+U single point with density of states, 2 runs (40 atoms, 3×3×3 k-mesh, 7×7×7 k-mesh for the density of states, spin-polarised): 15 to 20 min each on 16 vCPUs (Intel Xeon).", "Of these, the runs added for the analysis of the shells (methods run: r²SCAN+U) used 5.4 vCPU-hours.", "Of these, the runs added for the analysis of the band edges (methods run: r²SCAN+U) used 4.0 vCPU-hours.", "A calculation may also rest on runs that weren't added for it."]}}